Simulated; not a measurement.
{"property": "how strain changes a point defect's energies", "host": "fcc Au", "formula": "Au", "defect": "Nb on a site of Au", "symbol": "Nb_Au", "method": "Plane-wave PAW DFT, in a supercell of 108 sites with 6×6×6 k-points, Methfessel–Paxton smearing of 0.2 eV and the defect's own symmetry, at 0 K and without vibrations, dispersion or spin–orbit coupling. It started on that site and was rattled and relaxed, and no other site was searched. PBEsol relaxed the atoms to 0.005 eV/Å without strain, and to 0.01 at each strain of the series. r²SCAN and RPBE each moved the atoms again, without strain. Each method has its own lattice and elastic constants, and its cutoff's middle is 390 eV in PBEsol, 450 eV in r²SCAN and 390 eV in RPBE. Each relaxed cell was searched for lower electronic states of that symmetry. A strained one starts from the unstrained structure and magnetic order, so another form may come lower under strain. Dipoles come from the stress less the perfect supercell's, averaged over the defect's own symmetry.", "known_error": "On about 4×4×4 k-points the main method (PBEsol, or RPBE in Fe, Co and Ni) missed 63 measured volumes of solutes and vacancies in elemental metals by just over 25% of their mean size on average, with every clear sign right, which narrowly fails a mark that was set beforehand. It was worst in iron and for both vacancies that were checked, whose contractions came out about twice the measured ones. No compound was checked. The series' departures from straight lines depend on the k-mesh, and are unsure.", "definitions": "Strain and stress are positive in tension. The conventional cell's a lies along x and its b in the plane of x and y, and tensors are listed as xx, yy, zz, yz, xz and xy. The elastic dipole is minus the formation energy's slope in the strain, with the atoms' chemical potentials fixed. The relaxation volume is that energy's slope in the pressure, where 1 Å³ is 6.24 meV/GPa. It's the crystal's change of volume at a fixed number of sites. An atom's listed neighbours are only its nearest, and may leave out bonds that are over about a tenth longer. Under biaxial strain the crystal is a film on the named plane with a free face, and under uniaxial stress a bar along the named direction with free sides, both by linear elasticity.", "notes": [], "host_crystal": {"space_group": "Fm-3m", "a_b_c_Å": {"PBEsol": [4.083, 4.083, 4.083], "r²SCAN": [4.124, 4.124, 4.124], "RPBE": [4.198, 4.198, 4.198]}, "volume_per_atom_Å3": {"PBEsol": 17.01, "r²SCAN": 17.54, "RPBE": 18.5}, "bulk_modulus_GPa": {"PBEsol": 175, "r²SCAN": 154, "RPBE": 121}, "elastic_constants_in_PBEsol_GPa": {"C11": 193, "C12": 166, "C44": 34}}, "structure_in_PBEsol": {"point_group_within_0.04_Å": "m-3m", "in_words": "One Nb has 12 Au at 2.86 Å, and lies on a site of Au, which in the perfect crystal has 12 neighbours at a mean 2.89 Å.", "nearest_atoms_Å": ["Nb 0.00 0.00 0.00", "Au 2.02 2.02 0.00", "Au 2.02 0.00 2.02", "Au 2.02 0.00 -2.02", "Au -2.02 2.02 0.00", "Au -2.02 -2.02 0.00", "Au 0.00 -2.02 -2.02", "Au -2.02 0.00 2.02", "Au 0.00 2.02 2.02", "Au 0.00 -2.02 2.02", "Au 2.02 -2.02 0.00", "Au -2.02 0.00 -2.02", "Au 0.00 2.02 -2.02"]}, "Bader_charges_and_volumes_in_PBEsol": "Nb +1.48 e and 13.1 Å³", "elastic_dipole_eV": {"PBEsol": [0.7, 0.7, 0.7, 0.0, 0.0, 0.0], "r²SCAN": [0.6, 0.6, 0.6, 0.0, 0.0, 0.0], "RPBE": [-0.1, -0.1, -0.1, 0.0, 0.0, 0.0]}, "relaxation_volume_Å3": {"PBEsol": 0.7, "r²SCAN": 0.6, "RPBE": -0.1}, "slopes_of_the_formation_energy": {"meV_per_%_of_biaxial_strain": {"(1 1 1)": {"PBEsol": -5, "r²SCAN": -3, "RPBE": 0}}, "meV_per_%_of_strain_under_uniaxial_stress": {"[1 0 0]": {"PBEsol": -1, "r²SCAN": 0, "RPBE": 0}}}, "agreement_of_the_methods": "Each of the defect's volumes and slopes has 3 methods. All are close to zero in every method.", "series_in_PBEsol": {"hydrostatic_pressure": {"volume_change_%": [-1.5, 0.0, 1.5], "pressure_GPa": [2.75, 0.0, -2.5], "defect": {"change_in_formation_energy_meV": [11, 0, -10], "mean_distance_from_Nb_to_its_12_nearest_Au_Å": [2.843, 2.856, 2.868]}}, "biaxial_strain_on_(1 1 1)": {"strain_%": [-2.0, -1.0, 0.0, 1.0, 2.0], "stress_GPa": [-4.1, -1.83, 0.0, 1.45, 2.59], "volume_change_per_unit_strain": 0.62, "defect": {"change_in_formation_energy_meV": [-57, -22, 0, -27, -61], "mean_distance_from_Nb_to_its_12_nearest_Au_Å": [2.846, 2.851, 2.856, 2.86, 2.865]}}, "uniaxial_stress_along_[1 0 0]": {"strain_%": [-1.0, 0.0, 1.0], "stress_GPa": [-0.35, 0.0, 0.42], "volume_change_per_unit_strain": 0.07, "defect": {"change_in_formation_energy_meV": [-4, 0, -6], "mean_distance_from_Nb_to_its_12_nearest_Au_Å": [2.855, 2.856, 2.856]}}}, "run_times": ["PBEsol relaxation, in the DFT code (108 atoms): 113 s on 32 vCPUs (Intel Xeon).", "PBEsol relaxation and search for lower states of the perfect supercell, in the DFT code (108 atoms): 96 s on 32 vCPUs (Intel Xeon).", "PBEsol relaxation and search for lower states, in the DFT code (108 atoms): 343 s on 32 vCPUs (AMD EPYC).", "PBEsol relaxations and searches for lower states under strain of the perfect supercell, in the DFT code, 3 runs (108 atoms): 174 to 736 s each on 32 vCPUs (AMD EPYC).", "PBEsol relaxations and searches for lower states under strain, in the DFT code, 3 runs (108 atoms): 471 to 2,429 s each on 32 vCPUs (AMD EPYC, Intel Xeon).", "r²SCAN relaxation and search for lower states of the perfect supercell, in the DFT code (108 atoms): 199 s on 32 vCPUs (AMD EPYC).", "r²SCAN relaxation and search for lower states, in the DFT code (108 atoms): 272 s on 32 vCPUs (AMD EPYC).", "RPBE relaxation and search for lower states of the perfect supercell, in the DFT code (108 atoms): 80 s on 32 vCPUs (AMD EPYC).", "RPBE relaxation and search for lower states, in the DFT code (108 atoms): 195 s on 32 vCPUs (AMD EPYC)."]}